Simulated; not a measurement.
{"formula": "Sc4Sb2AsSe", "space_group": "P2/m", "property": "electric field gradients and quadrupole couplings", "method": {"name": "r²SCAN", "program": "dft", "known_error": "In our tests on 74 crystals, 83 quadrupole couplings of various elements lay typically 10% from the measured ones, and within 25% four times in five, though small ones can be far off."}, "notes": ["The gradients are for atoms at rest. Vzz is the tensor's principal value of largest size. A coupling is the size of eQVzz/h, for the isotope's tabulated quadrupole moment Q (Stone, IAEA, INDC(NDS)-0833, 2021). A site's number counts its element's sites in the structure's order.", "Spin–orbit coupling is left out, which can move the gradients at and beside Sb. In our tests it moved some heavy elements' by next to nothing, and Bi's in Bi₂Se₃ by over half."], "caution": "Some of these results are doubtful; see the notes after them.", "values": {"sites": {"Sc1": {"Vzz_1e21_V_per_m2": 1.2, "asymmetry": 0.01, "isotope": "45Sc", "quadrupole_coupling_size_MHz": 6.36, "highest_NQR_line_MHz": 1.36}, "Sc2": {"Vzz_1e21_V_per_m2": -1.26, "asymmetry": 0.12, "isotope": "45Sc", "quadrupole_coupling_size_MHz": 6.68, "highest_NQR_line_MHz": 1.43}, "Sb1": {"Vzz_1e21_V_per_m2": -0.98, "asymmetry": 0.03, "isotope": "121Sb", "quadrupole_coupling_size_MHz": 12.9, "highest_NQR_line_MHz": 3.87}, "Sb2": {"Vzz_1e21_V_per_m2": -0.9, "asymmetry": 0.51, "isotope": "121Sb", "quadrupole_coupling_size_MHz": 11.8, "highest_NQR_line_MHz": 3.39}, "As": {"Vzz_1e21_V_per_m2": -0.65, "asymmetry": 0.85, "Vzz_axis": "at 59° to its shortest bond (to Sc)", "isotope": "75As", "quadrupole_coupling_size_MHz": 4.89, "highest_NQR_line_MHz": 2.72}, "Se": {"Vzz_1e21_V_per_m2": -2.02, "asymmetry": 0.51}}}, "structure": {"cell": {"a": 6.924, "b": 3.998, "c": 6.993, "beta": 109.24}, "sites": [["Sc", "2m", 0.2392, 0, 0.732], ["Sc", "2n", 0.249, 0.5, 0.2643], ["Sb", "1a", 0, 0, 0], ["Sb", "1e", 0.5, 0.5, 0], ["As", "1f", 0, 0.5, 0.5], ["Se", "1g", 0.5, 0, 0.5]], "relaxed_in": "r²SCAN", "starting_structure": "a calculated one from the Alexandria database"}, "ground_state": {"method": "r²SCAN", "program": "dft", "energy_above_hull_meV_per_atom": 27, "magnetic_order": "none"}, "notes_on_the_results": {"notes": ["By Löwdin's projections, As's p orbital along the axis of Vzz holds 1.40 electrons, and the two across it 1.40 each on average. These counts move charge from anions to cations, so they compare only between sites with like neighbours, and to about 0.03 electron. In our tests an imbalance of under 0.2 electron followed the gradient poorly.", "At Sc1, Sc2, Sb1, Sb2 and Se, a coarser mesh of k-points may change the gradient by up to a quarter, or by 0.04 × 10²¹ V/m² where it is small.", "Where the asymmetry is near 1, Vzz's sign and axis say little."]}, "run_times": {"this_property": ["r²SCAN single point with electric field gradients, 2 runs (8 atoms): 19 s (1,008 k-points) and 36 s (2,200 k-points) on 16 vCPUs (AMD EPYC).", "r²SCAN single point (8 atoms, 480 k-points): 15 s on 16 vCPUs (AMD EPYC).", "Together these used 19 vCPU-minutes."]}}